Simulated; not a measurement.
{"formula": "K2Mn2C12O12·2H2O", "space_group": "P2_1/c", "property": "Bader charges", "method": {"name": "r²SCAN+rVV10, with Bader's analysis of the density", "program": "our DFT code", "known_error": "In our tests on over 100 crystals, our DFT code's and VASP's mean charges of an element differed by 0.01 e in the median, and by about 0.3 e at most, in perchlorates, where our DFT code's match a calculation with all the electrons."}, "notes": ["Sites are numbered by element in the order of the structure's list, and are given only where an element's atoms differ by 0.05 e or more.", "A Bader charge is not an oxidation state: in a salt it's usually smaller, and in an alloy it also counts how the atoms share the space.", "Our own script averages the atoms' charges, and gives any maximum of the density on a bond between two like atoms of a non-metal or metalloid to those atoms.", "The remaining notes are on the crystal's structure and ground state.", "Without a U, the gap in r²SCAN+rVV10 of a compound with moments on an open d shell can be several times too narrow.", "r²SCAN+rVV10 can choose the wrong magnetic order, or give one to a crystal that really has none."], "structure": {"cell": {"a": 8.354, "b": 10.812, "c": 9.303, "beta": 118.49}, "sites": [["K", "4e", 0.1153, 0.1746, 0.1238], ["Mn", "4e", 0.4161, 0.5967, 0.6825], ["H", "4e", 0.3724, 0.1132, 0.4796], ["H", "4e", 0.4154, 0.2522, 0.524], ["C", "4e", 0.0529, 0.5618, 0.9], ["C", "4e", 0.1162, 0.6167, 0.7872], ["C", "4e", 0.1212, 0.0108, 0.6685], ["C", "4e", 0.173, 0.5536, 0.0674], ["C", "4e", 0.2441, 0.0314, 0.8487], ["C", "4e", 0.3443, 0.6286, 0.1325], ["O", "4e", 0.0355, 0.7067, 0.7002], ["O", "4e", 0.2051, 0.522, 0.4479], ["O", "4e", 0.2473, 0.5557, 0.7873], ["O", "4e", 0.3242, 0.7346, 0.0702], ["O", "4e", 0.3733, 0.1074, 0.8873], ["O", "4e", 0.3879, 0.1744, 0.5615], ["O", "4e", 0.4938, 0.587, 0.2417]], "relaxed_in": "r²SCAN+rVV10", "starting_structure": "a measured one from the Crystallography Open Database"}, "values": {"mean_charges_e": {"K": 0.89, "Mn": 1.61, "H": 0.62, "C": 0.87, "O": -1.28}, "charges_of_unlike_sites_e": {"C1": -0.04, "C2": 1.78, "C3": -0.02, "C4": 0.01, "C5": 1.76, "C6": 1.74, "O1": -1.28, "O2": -1.29, "O3": -1.3, "O4": -1.28, "O5": -1.29, "O6": -1.23, "O7": -1.29}, "mean_basin_volumes_Å3": {"K": 19.9, "Mn": 9.9, "H": 2.3, "C": 6.7, "O": 15.7}}, "ground_state": {"method": "r²SCAN+rVV10", "program": "our DFT code", "energy_above_hull_meV_per_atom": 127, "magnetic_order": "antiferromagnetic"}, "run_times": {"this_property": ["Our DFT code, r²SCAN+rVV10 single point with Bader charges (68 atoms, 60 k-points, spin-polarised): 4.3 min on 16 vCPUs (AMD EPYC)."]}}